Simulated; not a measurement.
{"formula": "Ca2ZnGe2O7", "space_group": "P-42_1m", "property": "surface energy and band edges", "of": {"face": "(1 0 1)", "termination": "O (out of GeO2), with Ca at 0.39 Å, O at 1.21 Å, GeO (out of GeO2) at 1.39 Å and O at 1.58 Å beneath it as cut"}, "method": {"name": "r²SCAN on a slab", "program": "dft"}, "notes": ["The cut isn't flat, but goes round some atoms.", "The cut breaks 18.6 Ca–O (2.45 to 2.79 Å) and 2.7 Zn–O (1.93 Å) bonds per nm², for the two new faces together.", "The slab is bare and stoichiometric. A learned potential (PET-OMat) chose its cut and starting positions, from which r²SCAN relaxed it, with its middle held.", "The remaining notes are on the crystal's structure and ground state.", "The gap in r²SCAN is typically 20 to 30% too narrow, by our tests."], "caution": "Some of these results are doubtful; see the notes after them.", "values": {"surface_energy_J_per_m2": null, "ionisation_energy_eV": null, "electron_affinity_eV": null}, "structure": {"cell": {"a": 7.959, "c": 5.155}, "sites": [["Ca", "4e", 0.1661, 0.6661, 0.4917], ["Zn", "2a", 0, 0, 0], ["Ge", "4e", 0.3549, 0.8549, 0.0568], ["O", "2c", 0, 0.5, 0.7985], ["O", "4e", 0.3604, 0.8604, 0.7234], ["O", "8f", 0.0864, 0.1732, 0.7747]], "relaxed_in": "r²SCAN", "starting_structure": "a measured one from the Crystallography Open Database", "slab": {"atoms": 120, "thickness_A": 21.6, "surface_cell": {"a": 7.96, "b": 9.48, "gamma": 90.0}}}, "ground_state": {"method": "r²SCAN", "program": "dft", "energy_above_hull_meV_per_atom": 29, "magnetic_order": "none"}, "notes_on_the_results": {"notes": ["More than 3.5 Å below the face, neighbouring atoms move 0.6 Å against each other as the slab relaxes, so it may no longer be a piece of this crystal. So its figures are unreliable, and none is given as a value."], "on_the_method": {"known_error": "None applies, since it gives no value."}}, "run_times": {"this_property": ["The learned potential PET-OMat, first guess at the structure, which DFT may not use (24 atoms): 13 s on 4 vCPUs (AMD EPYC).", "The learned potential PET-OMat, screening and relaxations of candidate slabs, 3 runs (at most 128 atoms): from 5.2 min (1 face) to 11 min (12 faces) on 16 vCPUs, summing to 23 min.", "r²SCAN relaxation in a fixed cell (72 atoms, 6 k-points, cell with vacuum, 5 steps): 37 s on 16 vCPUs (AMD EPYC).", "r²SCAN single point, 2 runs: 15 s (24 atoms, 54 k-points) and 89 s (72 atoms, 9 k-points, cell with vacuum) on 4 vCPUs.", "r²SCAN relaxation in a fixed cell, 5 runs (cell with vacuum): from 32 s (48 atoms, 8 k-points, 6 steps) to 88 s (72 atoms, 12 k-points, 10 steps) on 16 vCPUs (AMD EPYC), summing to 4.6 min.", "r²SCAN single point, 4 runs: from 34 s (24 atoms, 48 k-points) to 2.4 min (120 atoms, 9 k-points, cell with vacuum) on 4 vCPUs, summing to 4.8 min.", "r²SCAN single point, 5 runs (cell with vacuum): from 16 s (48 atoms, 6 k-points) to 38 s (72 atoms, 12 k-points) on 16 vCPUs (AMD EPYC), summing to 2.1 min.", "r²SCAN single point with band energies, 3 runs (cell with vacuum): from 94 s (72 atoms, 8 k-points, bands at 18 k-points) to 3.1 min (120 atoms, 9 k-points, bands at 14 k-points) on 16 vCPUs (AMD EPYC), summing to 6.3 min.", "r²SCAN single point with band energies, 2 runs (24 atoms, bands at 1 k-point): 8 s (36 k-points) and 12 s (16 k-points) on 4 vCPUs.", "HSE06 single point (24 atoms, 16 k-points): 11 s on 16 vCPUs (AMD EPYC).", "HSE06 single point (48 atoms, 6 k-points, cell with vacuum): 88 s on 16 vCPUs (AMD EPYC).", "Together these used 11 vCPU-hours.", "These runs were for 3 cuts of its faces together."]}}